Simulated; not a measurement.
{"formula": "Na2AgBiBr6", "space_group": "R3", "property": "spin–orbit splittings at the band edges", "method": {"name": "r²SCAN with spin–orbit coupling", "program": "dft", "known_error": "In our tests on 11 semiconductors with no atom heavier than tellurium, r²SCAN's split-off energies were typically 5% under the measured ones (in Carrier and Wei, arXiv:cond-mat/0403409), while its gaps are usually too narrow, and its spin splittings have had only one test against measurement (Sakano et al., arXiv:1205.3005)."}, "notes": ["The bands, and so the gap, were made self-consistent with spin–orbit coupling, with no atom moved.", "Coordinates of k are in the reciprocal axes of the conventional cell.", "The remaining notes are on the crystal's structure and ground state.", "r²SCAN+rVV10 puts Cu's and Ag's filled d levels too high, so such a compound's gap is typically 1 to 2 eV too narrow, and can close.", "With spin–orbit coupling a gap in r²SCAN+rVV10 is usually too narrow, so it needn't be nearer the real one than the gap without."], "values": {"r²SCAN_gap_without_the_coupling_eV": 2.68, "r²SCAN_gap_with_the_coupling_eV": 2.02, "valence_top_at": "zone-boundary point k = (0, 0.5, 1)", "conduction_bottom_at": "near k = (0.03, 0, 0.03)", "valence_spin_splitting_meV": 0, "valence_spin_splitting_coefficient_α_eV_Å": 0.12, "conduction_spin_splitting_meV": 6, "conduction_spin_splitting_coefficient_α_eV_Å": 0.11}, "structure": {"cell": {"a": 7.255, "c": 19.633}, "sites": [["Na", "3a", 0, 0, 0], ["Na", "3a", 0, 0, 0.4941], ["Ag", "3a", 0, 0, 0.1945], ["Bi", "3a", 0, 0, 0.6874], ["Br", "9b", 0.0253, 0.6746, 0.2624], ["Br", "9b", 0.0343, 0.3482, 0.7654]], "relaxed_in": "r²SCAN+rVV10", "starting_structure": "a calculated one from the Alexandria database"}, "ground_state": {"method": "r²SCAN+rVV10", "program": "dft", "energy_above_hull_meV_per_atom": 15, "magnetic_order": "none"}, "notes_on_the_results": {"notes": ["Without the coupling, the conduction edge at the zone-boundary point k = (0.5, 0, 0.5) has three levels within 1.10 eV. With it, the second pair of levels there lies 1.45 eV higher than the first, and the third 2.12 eV higher. The closest fit to one threefold level has a split-off energy of 1.53 eV. That doesn't count as a value, since levels so far apart may be unrelated, and fit by chance.", "Without the coupling, the valence edge isn't a threefold level that lies clear of the other bands, so it gets no split-off energy.", "Spins at the valence edge: the band's two branches lie within 1 meV of each other. Near the zone-boundary point k = (0, 0.5, 1) they part by 2αk, with a linear coefficient α of 0.12 eV Å roughly along [1 3 1], 0.06 roughly along [2 −2 1], and next to nothing at right angles to both. The spins mix Rashba's pattern with a radial one. Their component along any one axis makes up at most 75% of their squared length, with each direction of k weighted by its splitting squared. The points that are equivalent to it, or nearly, have other axes, and over them all the share is 45%. Rashba's pattern makes up 71% of the spins' squared length, with the same weights.", "Spins at the conduction edge: the band's two branches lie 6.1 meV apart. The edge lies 0.029 Å⁻¹ from Γ, where time reversal makes them meet, and 1.4 meV lower than the band there. Near Γ they part by 2αk, with a linear coefficient α of 0.11 eV Å across [0 0 1] and under 0.05 along it. The spins mix Rashba's pattern with a radial one. Their component along any one axis makes up at most 45% of their squared length, with each direction of k weighted by its splitting squared. Rashba's pattern makes up 25% of the spins' squared length, with the same weights."]}, "run_times": {"this_property": ["r²SCAN single point, 2 runs (10 atoms): 13 s (50 k-points) and 15 s (5×5×5 k-mesh) on 4 vCPUs (Intel Xeon).", "r²SCAN single point with band energies, 3 runs (10 atoms, 50 k-points): from 15 s (bands at 15 k-points) to 27 s (bands at 42 k-points) on 4 vCPUs (Intel Xeon), summing to 58 s.", "r²SCAN+SOC single point with band energies (10 atoms, 50 k-points, with a search for the band edges over many further k-points): 31 s on 16 vCPUs (Intel Xeon).", "Together these used 14 vCPU-minutes."]}}